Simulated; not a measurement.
{"series": "exchange with a surface group, as the crystal changes (reaction: Si₃H₈(g) + H* → Si₂H₅* + SiH₄(g); face: (110); cover of the other sites: H)", "what_changes": "the crystal", "about": "These values are gathered from the members' own records, and the series may have further members that aren't given here. A pair of members is compared in the methods that have both. The methods disagree on it if two put it in opposite orders, each by more than any stated margin, and it's otherwise too close to tell if one is within that margin. Signs are counted likewise. A percentage is null where the mean size is within the margin. Agreement between methods doesn't show that they're right.", "quantities": [{"quantity": "the barrier from the lowest earlier minimum on the surface to the saddle, in eV", "methods_and_checks": ["Plane-wave PAW DFT on slabs in the DFT code, with no zero-point terms. A learned potential proposed the structures, r²SCAN+rVV10 converged them, and any other method is a single point on those. This sort of step hasn't been checked against measurements. Where 17 of our saddles' energies from the gas were set against experiments, mostly for small molecules on silicon and metals, r²SCAN+rVV10 was off by 0.38 eV on average (70% of their mean size), and too low in 16. On the same structures the error was 0.30 eV (55%) in rev-vdW-DF2, 0.28 eV (51%) in RPBE. RPBE has no dispersion term, so can put a state that dispersion binds, as it does a large adsorbed molecule, far too high. The methods' agreement is therefore also counted without it. A value “on a cluster” is a hybrid's on the slab, corrected to the named method on a cluster that is cut from it, and so isn't independent of that hybrid's."], "members": [{"member": "Ge, at a surface Ge atom", "r²SCAN+rVV10": 1.76, "CCSD(T) on a cluster": 1.83, "HSE06-D3(BJ)": 1.68, "rev-vdW-DF2": 1.61, "RPBE": 1.76, "ωB97M-V": 1.7}, {"member": "Si, at a surface Si atom", "r²SCAN+rVV10": 1.79, "CCSD(T) on a cluster": 1.84, "HSE06-D3(BJ)": 1.73, "rev-vdW-DF2": 1.65, "RPBE": 1.74, "ωB97M-V": 1.73}], "agreement": {"margin": 0.03, "all methods but CCSD(T) on a cluster and RPBE": {"on_each_member's_sign": {"agree": 2, "disagree": 0}, "on_each_pair's_order": {"agree": 0, "disagree": 0, "too_close_to_tell": 1}}, "all methods": {"on_each_member's_sign": {"agree": 2, "disagree": 0}, "on_each_pair's_order": {"agree": 0, "disagree": 0, "too_close_to_tell": 1}}, "HSE06-D3(BJ) against r²SCAN+rVV10": {"on_each_member's_sign": {"agree": 2, "disagree": 0}, "on_each_pair's_order": {"agree": 0, "disagree": 0, "too_close_to_tell": 1}, "mean_difference": -0.07, "mean_absolute_difference_as_percent_of_the_mean_size": 3.9, "mean_absolute_difference_in_changes_between_members_as_percent_of_their_mean_size": 66.7}, "rev-vdW-DF2 against r²SCAN+rVV10": {"on_each_member's_sign": {"agree": 2, "disagree": 0}, "on_each_pair's_order": {"agree": 0, "disagree": 0, "too_close_to_tell": 1}, "mean_difference": -0.145, "mean_absolute_difference_as_percent_of_the_mean_size": 8.2, "mean_absolute_difference_in_changes_between_members_as_percent_of_their_mean_size": 33.3}, "ωB97M-V against r²SCAN+rVV10": {"on_each_member's_sign": {"agree": 2, "disagree": 0}, "on_each_pair's_order": {"agree": 0, "disagree": 0, "too_close_to_tell": 1}, "mean_difference": -0.06, "mean_absolute_difference_as_percent_of_the_mean_size": 3.4, "mean_absolute_difference_in_changes_between_members_as_percent_of_their_mean_size": 0.0}, "CCSD(T) on a cluster against r²SCAN+rVV10": {"on_each_member's_sign": {"agree": 2, "disagree": 0}, "on_each_pair's_order": {"agree": 0, "disagree": 0, "too_close_to_tell": 1}, "mean_difference": 0.06, "mean_absolute_difference_as_percent_of_the_mean_size": 3.4, "mean_absolute_difference_in_changes_between_members_as_percent_of_their_mean_size": 66.7}, "RPBE against r²SCAN+rVV10": {"on_each_member's_sign": {"agree": 2, "disagree": 0}, "on_each_pair's_order": {"agree": 0, "disagree": 0, "too_close_to_tell": 1}, "mean_difference": -0.025, "mean_absolute_difference_as_percent_of_the_mean_size": 1.4, "mean_absolute_difference_in_changes_between_members_as_percent_of_their_mean_size": 166.7}}}, {"quantity": "the largest rise on the whole way from the reactants to the products, any desorption included, in eV", "methods_and_checks": ["Plane-wave PAW DFT on slabs in the DFT code, with no zero-point terms. A learned potential proposed the structures, r²SCAN+rVV10 converged them, and any other method is a single point on those. This sort of step hasn't been checked against measurements. Where 17 of our saddles' energies from the gas were set against experiments, mostly for small molecules on silicon and metals, r²SCAN+rVV10 was off by 0.38 eV on average (70% of their mean size), and too low in 16. On the same structures the error was 0.30 eV (55%) in rev-vdW-DF2, 0.28 eV (51%) in RPBE. RPBE has no dispersion term, so can put a state that dispersion binds, as it does a large adsorbed molecule, far too high. The methods' agreement is therefore also counted without it. A value “on a cluster” is a hybrid's on the slab, corrected to the named method on a cluster that is cut from it, and so isn't independent of that hybrid's."], "members": [{"member": "Ge, at a surface Ge atom", "r²SCAN+rVV10": 1.76, "CCSD(T) on a cluster": 1.83, "HSE06-D3(BJ)": 1.68, "rev-vdW-DF2": 1.61, "RPBE": 1.99, "ωB97M-V": 1.7}, {"member": "Si, at a surface Si atom", "r²SCAN+rVV10": 1.79, "CCSD(T) on a cluster": 1.84, "HSE06-D3(BJ)": 1.73, "rev-vdW-DF2": 1.65, "RPBE": 1.95, "ωB97M-V": 1.73}], "agreement": {"margin": 0.03, "all methods but CCSD(T) on a cluster and RPBE": {"on_each_member's_sign": {"agree": 2, "disagree": 0}, "on_each_pair's_order": {"agree": 0, "disagree": 0, "too_close_to_tell": 1}}, "all methods": {"on_each_member's_sign": {"agree": 2, "disagree": 0}, "on_each_pair's_order": {"agree": 0, "disagree": 1}}, "HSE06-D3(BJ) against r²SCAN+rVV10": {"on_each_member's_sign": {"agree": 2, "disagree": 0}, "on_each_pair's_order": {"agree": 0, "disagree": 0, "too_close_to_tell": 1}, "mean_difference": -0.07, "mean_absolute_difference_as_percent_of_the_mean_size": 3.9, "mean_absolute_difference_in_changes_between_members_as_percent_of_their_mean_size": 66.7}, "rev-vdW-DF2 against r²SCAN+rVV10": {"on_each_member's_sign": {"agree": 2, "disagree": 0}, "on_each_pair's_order": {"agree": 0, "disagree": 0, "too_close_to_tell": 1}, "mean_difference": -0.145, "mean_absolute_difference_as_percent_of_the_mean_size": 8.2, "mean_absolute_difference_in_changes_between_members_as_percent_of_their_mean_size": 33.3}, "ωB97M-V against r²SCAN+rVV10": {"on_each_member's_sign": {"agree": 2, "disagree": 0}, "on_each_pair's_order": {"agree": 0, "disagree": 0, "too_close_to_tell": 1}, "mean_difference": -0.06, "mean_absolute_difference_as_percent_of_the_mean_size": 3.4, "mean_absolute_difference_in_changes_between_members_as_percent_of_their_mean_size": 0.0}, "CCSD(T) on a cluster against r²SCAN+rVV10": {"on_each_member's_sign": {"agree": 2, "disagree": 0}, "on_each_pair's_order": {"agree": 0, "disagree": 0, "too_close_to_tell": 1}, "mean_difference": 0.06, "mean_absolute_difference_as_percent_of_the_mean_size": 3.4, "mean_absolute_difference_in_changes_between_members_as_percent_of_their_mean_size": 66.7}, "RPBE against r²SCAN+rVV10": {"on_each_member's_sign": {"agree": 2, "disagree": 0}, "on_each_pair's_order": {"agree": 0, "disagree": 0, "too_close_to_tell": 1}, "mean_difference": 0.195, "mean_absolute_difference_as_percent_of_the_mean_size": 11.0, "mean_absolute_difference_in_changes_between_members_as_percent_of_their_mean_size": 233.3}}}, {"quantity": "the saddle's energy from the gas, in eV", "methods_and_checks": ["Plane-wave PAW DFT on slabs in the DFT code, with no zero-point terms. A learned potential proposed the structures, r²SCAN+rVV10 converged them, and any other method is a single point on those. This sort of step hasn't been checked against measurements. Where 17 of our saddles' energies from the gas were set against experiments, mostly for small molecules on silicon and metals, r²SCAN+rVV10 was off by 0.38 eV on average (70% of their mean size), and too low in 16. On the same structures the error was 0.30 eV (55%) in rev-vdW-DF2, 0.28 eV (51%) in RPBE. RPBE has no dispersion term, so can put a state that dispersion binds, as it does a large adsorbed molecule, far too high. The methods' agreement is therefore also counted without it. A value “on a cluster” is a hybrid's on the slab, corrected to the named method on a cluster that is cut from it, and so isn't independent of that hybrid's."], "members": [{"member": "Ge, at a surface Ge atom", "r²SCAN+rVV10": 1.43, "CCSD(T) on a cluster": 1.39, "HSE06-D3(BJ)": 1.17, "rev-vdW-DF2": 1.27, "RPBE": 1.99, "ωB97M-V": 1.27}, {"member": "Si, at a surface Si atom", "r²SCAN+rVV10": 1.48, "CCSD(T) on a cluster": 1.44, "HSE06-D3(BJ)": 1.25, "rev-vdW-DF2": 1.3, "RPBE": 1.95, "ωB97M-V": 1.31}], "agreement": {"margin": 0.03, "all methods but CCSD(T) on a cluster and RPBE": {"on_each_member's_sign": {"agree": 2, "disagree": 0}, "on_each_pair's_order": {"agree": 0, "disagree": 0, "too_close_to_tell": 1}}, "all methods": {"on_each_member's_sign": {"agree": 2, "disagree": 0}, "on_each_pair's_order": {"agree": 0, "disagree": 1}}, "HSE06-D3(BJ) against r²SCAN+rVV10": {"on_each_member's_sign": {"agree": 2, "disagree": 0}, "on_each_pair's_order": {"agree": 1, "disagree": 0}, "mean_difference": -0.245, "mean_absolute_difference_as_percent_of_the_mean_size": 16.8, "mean_absolute_difference_in_changes_between_members_as_percent_of_their_mean_size": 60.0}, "rev-vdW-DF2 against r²SCAN+rVV10": {"on_each_member's_sign": {"agree": 2, "disagree": 0}, "on_each_pair's_order": {"agree": 0, "disagree": 0, "too_close_to_tell": 1}, "mean_difference": -0.17, "mean_absolute_difference_as_percent_of_the_mean_size": 11.7, "mean_absolute_difference_in_changes_between_members_as_percent_of_their_mean_size": 40.0}, "ωB97M-V against r²SCAN+rVV10": {"on_each_member's_sign": {"agree": 2, "disagree": 0}, "on_each_pair's_order": {"agree": 1, "disagree": 0}, "mean_difference": -0.165, "mean_absolute_difference_as_percent_of_the_mean_size": 11.3, "mean_absolute_difference_in_changes_between_members_as_percent_of_their_mean_size": 20.0}, "CCSD(T) on a cluster against r²SCAN+rVV10": {"on_each_member's_sign": {"agree": 2, "disagree": 0}, "on_each_pair's_order": {"agree": 1, "disagree": 0}, "mean_difference": -0.04, "mean_absolute_difference_as_percent_of_the_mean_size": 2.7, "mean_absolute_difference_in_changes_between_members_as_percent_of_their_mean_size": 0.0}, "RPBE against r²SCAN+rVV10": {"on_each_member's_sign": {"agree": 2, "disagree": 0}, "on_each_pair's_order": {"agree": 0, "disagree": 1}, "mean_difference": 0.515, "mean_absolute_difference_as_percent_of_the_mean_size": 35.4, "mean_absolute_difference_in_changes_between_members_as_percent_of_their_mean_size": 180.0}}}, {"quantity": "the adsorption energy, in eV", "methods_and_checks": ["Plane-wave PAW DFT on slabs in the DFT code, with no zero-point terms. A learned potential proposed the structures, r²SCAN+rVV10 converged them, and any other method is a single point on those. This sort of step hasn't been checked against measurements. Where 17 of our saddles' energies from the gas were set against experiments, mostly for small molecules on silicon and metals, r²SCAN+rVV10 was off by 0.38 eV on average (70% of their mean size), and too low in 16. On the same structures the error was 0.30 eV (55%) in rev-vdW-DF2, 0.28 eV (51%) in RPBE. RPBE has no dispersion term, so can put a state that dispersion binds, as it does a large adsorbed molecule, far too high. The methods' agreement is therefore also counted without it. A value “on a cluster” is a hybrid's on the slab, corrected to the named method on a cluster that is cut from it, and so isn't independent of that hybrid's."], "members": [{"member": "Ge, at a surface Ge atom", "r²SCAN+rVV10": -0.33, "CCSD(T) on a cluster": -0.44, "HSE06-D3(BJ)": -0.51, "rev-vdW-DF2": -0.34, "RPBE": 0.23, "ωB97M-V": -0.43}, {"member": "Si, at a surface Si atom", "r²SCAN+rVV10": -0.31, "CCSD(T) on a cluster": -0.41, "HSE06-D3(BJ)": -0.49, "rev-vdW-DF2": -0.35, "RPBE": 0.21, "ωB97M-V": -0.42}], "agreement": {"margin": 0.03, "all methods but CCSD(T) on a cluster and RPBE": {"on_each_member's_sign": {"agree": 2, "disagree": 0}, "on_each_pair's_order": {"agree": 0, "disagree": 0, "too_close_to_tell": 1}}, "all methods": {"on_each_member's_sign": {"agree": 0, "disagree": 2}, "on_each_pair's_order": {"agree": 0, "disagree": 0, "too_close_to_tell": 1}}, "HSE06-D3(BJ) against r²SCAN+rVV10": {"on_each_member's_sign": {"agree": 2, "disagree": 0}, "on_each_pair's_order": {"agree": 0, "disagree": 0, "too_close_to_tell": 1}, "mean_difference": -0.18, "mean_absolute_difference_as_percent_of_the_mean_size": 56.2, "mean_absolute_difference_in_changes_between_members_as_percent_of_their_mean_size": null}, "rev-vdW-DF2 against r²SCAN+rVV10": {"on_each_member's_sign": {"agree": 2, "disagree": 0}, "on_each_pair's_order": {"agree": 0, "disagree": 0, "too_close_to_tell": 1}, "mean_difference": -0.025, "mean_absolute_difference_as_percent_of_the_mean_size": 7.8, "mean_absolute_difference_in_changes_between_members_as_percent_of_their_mean_size": null}, "ωB97M-V against r²SCAN+rVV10": {"on_each_member's_sign": {"agree": 2, "disagree": 0}, "on_each_pair's_order": {"agree": 0, "disagree": 0, "too_close_to_tell": 1}, "mean_difference": -0.105, "mean_absolute_difference_as_percent_of_the_mean_size": 32.8, "mean_absolute_difference_in_changes_between_members_as_percent_of_their_mean_size": null}, "CCSD(T) on a cluster against r²SCAN+rVV10": {"on_each_member's_sign": {"agree": 2, "disagree": 0}, "on_each_pair's_order": {"agree": 0, "disagree": 0, "too_close_to_tell": 1}, "mean_difference": -0.105, "mean_absolute_difference_as_percent_of_the_mean_size": 32.8, "mean_absolute_difference_in_changes_between_members_as_percent_of_their_mean_size": null}, "RPBE against r²SCAN+rVV10": {"on_each_member's_sign": {"agree": 0, "disagree": 2}, "on_each_pair's_order": {"agree": 0, "disagree": 0, "too_close_to_tell": 1}, "mean_difference": 0.54, "mean_absolute_difference_as_percent_of_the_mean_size": 168.8, "mean_absolute_difference_in_changes_between_members_as_percent_of_their_mean_size": null}}}, {"quantity": "the reaction energy, in eV", "methods_and_checks": ["Plane-wave PAW DFT on slabs in the DFT code, with no zero-point terms. A learned potential proposed the structures, r²SCAN+rVV10 converged them, and any other method is a single point on those. This sort of step hasn't been checked against measurements. Where 17 of our saddles' energies from the gas were set against experiments, mostly for small molecules on silicon and metals, r²SCAN+rVV10 was off by 0.38 eV on average (70% of their mean size), and too low in 16. On the same structures the error was 0.30 eV (55%) in rev-vdW-DF2, 0.28 eV (51%) in RPBE. RPBE has no dispersion term, so can put a state that dispersion binds, as it does a large adsorbed molecule, far too high. The methods' agreement is therefore also counted without it. A value “on a cluster” is a hybrid's on the slab, corrected to the named method on a cluster that is cut from it, and so isn't independent of that hybrid's."], "members": [{"member": "Ge, at a surface Ge atom", "r²SCAN+rVV10": -0.44, "CCSD(T) on a cluster": -0.55, "HSE06-D3(BJ)": -0.58, "rev-vdW-DF2": -0.46, "RPBE": -0.03, "ωB97M-V": -0.54}, {"member": "Si, at a surface Si atom", "r²SCAN+rVV10": -0.29, "HSE06-D3(BJ)": -0.44, "rev-vdW-DF2": -0.32, "RPBE": 0.13, "ωB97M-V": -0.38}], "agreement": {"margin": 0.03, "all methods but CCSD(T) on a cluster and RPBE": {"on_each_member's_sign": {"agree": 2, "disagree": 0}, "on_each_pair's_order": {"agree": 1, "disagree": 0}}, "all methods": {"on_each_member's_sign": {"agree": 0, "disagree": 1, "too_close_to_tell": 1}, "on_each_pair's_order": {"agree": 1, "disagree": 0}}, "HSE06-D3(BJ) against r²SCAN+rVV10": {"on_each_member's_sign": {"agree": 2, "disagree": 0}, "on_each_pair's_order": {"agree": 1, "disagree": 0}, "mean_difference": -0.145, "mean_absolute_difference_as_percent_of_the_mean_size": 39.7, "mean_absolute_difference_in_changes_between_members_as_percent_of_their_mean_size": 6.7}, "rev-vdW-DF2 against r²SCAN+rVV10": {"on_each_member's_sign": {"agree": 2, "disagree": 0}, "on_each_pair's_order": {"agree": 1, "disagree": 0}, "mean_difference": -0.025, "mean_absolute_difference_as_percent_of_the_mean_size": 6.8, "mean_absolute_difference_in_changes_between_members_as_percent_of_their_mean_size": 6.7}, "ωB97M-V against r²SCAN+rVV10": {"on_each_member's_sign": {"agree": 2, "disagree": 0}, "on_each_pair's_order": {"agree": 1, "disagree": 0}, "mean_difference": -0.095, "mean_absolute_difference_as_percent_of_the_mean_size": 26.0, "mean_absolute_difference_in_changes_between_members_as_percent_of_their_mean_size": 6.7}, "RPBE against r²SCAN+rVV10": {"on_each_member's_sign": {"agree": 0, "disagree": 1, "too_close_to_tell": 1}, "on_each_pair's_order": {"agree": 1, "disagree": 0}, "mean_difference": 0.415, "mean_absolute_difference_as_percent_of_the_mean_size": 113.7, "mean_absolute_difference_in_changes_between_members_as_percent_of_their_mean_size": 6.7}}}]}